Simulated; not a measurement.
{"material": "amorphous Al₁O₀.₃₃N₀.₇₈ on monolayer MoSe₂", "family": "amorphous insulators on monolayer channels", "design": {"channel": "MoSe2", "host": "Al", "guest": null, "share": 0.1, "nitrogen": 0.7}, "what": "one periodic stack of amorphous Al₁O₀.₃₃N₀.₇₈ and monolayer MoSe₂, with two interfaces", "formula": "Al78Mo12H8N62O28Se24", "method": "A stack is periodic, with one perfect trigonal prismatic sheet of 12 formula units between the two faces of a film of the insulator. The film was melted and quenched alone by the learned potential PET-MAD, with every mass set to 25 u, and four hydrogens on each face, which extra anions balance (two H₂O in an oxide). Restraints kept it within 21 Å, the anions apart, and each hydrogen on an anion near its face. That potential, with D3's dispersion, laid the sheet on the film and set the stack's height. Then r²SCAN+rVV10 relaxed its atoms for up to about eight steps at Γ, and r²SCAN at one other k-point lined up the sheet and the film's middle by the potentials at their atoms. The insulator's edges are medians over 6 cells of the glass alone, which PET-MAD quenched and r²SCAN relaxed. They are from PBE0 with 1/ε∞ of exact exchange, in one snapshot of PET-MAD's zero-point and 300 K vibrations. The sheet is cut from the 2H crystal, as r²SCAN+rVV10 relaxes that. Its edges are the free sheet's in HSE06, each moved as spin–orbit coupling moves r²SCAN's. The code is our DFT code, but for the crystal, the spin–orbit shifts and the glass's ε∞, which are VASP's.", "check_against_measurements": {"summary": "This method failed its check, against 20 barriers for holes by photoemission on MoS₂ and WS₂ of one or more layers. A change of insulator was 1.31 eV off (root mean square), where 0.5 was allowed and predicting no change gives 1.28. The values were 1.0 eV off, and the worst, one each of TiO₂ and ZnO, 2.5 eV. Three changes of channel on silica were 0.95 eV off, against 0.57. Six conduction edges by internal photoemission were from 0.4 eV too low to 1.4 eV too high. These figures are from before hydrogen was tethered to the anions in the melt. The channel's gap, which the barrier for electrons subtracts, is unchecked, as are the density, the permittivity and the bonds.", "properties": {}}, "caveats": ["The barriers rest on the dipoles of the film's faces, which the potential and the assumed amount of hydrogen set, and the standard errors leave that out. The potential feels no long-range field, and nothing keeps a film unpolarised. So a stack's barriers are for the film's middle, between faces whose own can differ by 2 eV. An insulator that is grown on a sheet may meet it quite differently, and its screening of the sheet's gap isn't included.", "A stack has a gap if r²SCAN gives it over 0.3 eV at its one k-point. The others are averaged in, and the mean is unsound if they are the majority.", "By our own rule, a cell is partly crystallised if its cations' strongest Bragg peak is over half a perfect crystal's. Glassy ones have 0.15 to 0.4 of it, and some lie between.", "The hybrid's gaps of these glasses can miss those of real films by about 2 eV either way. Silica's is 9.9 eV against a measured 8.9 (Afanas'ev and Stesmans, 2000).", "The quick quench leaves defects in some films, such as molecules of water, or silicon with under four anions."], "this_stack": {"electron_barrier_ev": 1.803, "hole_barrier_ev": 0.756, "r2scan_gap_at_one_k_point_ev": 0.836}, "mean_of_all_stacks": {"electron_barrier_ev": 1.327, "hole_barrier_ev": 1.237, "percent_with_a_gap": 93.75}, "partly_crystallised": false, "strongest_bragg_peak_of_the_cations": 0.258, "closest_pair_across_without_hydrogen": {"atoms": "Se–Al", "angstrom": 2.63}, "hydrogens_on_no_anion": 0, "oxygens_with_two_or_more_hydrogens": 0, "quench_ps": 14.1, "structure_from_learned_potential": {"lattice_angstrom": [[11.46, 0.0, 0.0], [-5.73, 9.924, 0.0], [0.0, 0.0, 27.433]], "sites_fractional": [["Mo", 0.1738, 0.6457, 0.0597], ["Se", 0.8405, 0.3132, 0.9995], ["Se", 0.8424, 0.313, 0.1208], ["Mo", 0.3433, 0.9806, 0.0599], ["Se", 0.0066, 0.6458, 0.0], ["Se", 0.0083, 0.6458, 0.1208], ["Mo", 0.1746, 0.1487, 0.06], ["Se", 0.84, 0.8109, 0.0033], ["Se", 0.8416, 0.8129, 0.1217], ["Mo", 0.3413, 0.4795, 0.0596], ["Se", 0.0061, 0.1445, 0.9996], ["Se", 0.009, 0.1481, 0.1207], ["Mo", 0.5076, 0.8126, 0.0602], ["Se", 0.1742, 0.4794, 0.9991], ["Se", 0.1748, 0.4786, 0.1189], ["Mo", 0.5074, 0.3125, 0.0607], ["Se", 0.174, 0.9801, 0.0011], ["Se", 0.1763, 0.9817, 0.1203], ["Mo", 0.6727, 0.6442, 0.0618], ["Se", 0.3418, 0.3131, 0.9997], ["Se", 0.3405, 0.3136, 0.1205], ["Mo", 0.8414, 0.9804, 0.0612], ["Se", 0.5095, 0.6465, 1.0], ["Se", 0.5053, 0.6457, 0.1211], ["Mo", 0.6752, 0.1474, 0.0604], ["Se", 0.3421, 0.8134, 0.9997], ["Se", 0.3405, 0.813, 0.1201], ["Mo", 0.8415, 0.4789, 0.0608], ["Se", 0.5095, 0.1476, 0.9999], ["Se", 0.5075, 0.1457, 0.1206], ["Mo", 0.0082, 0.8115, 0.0611], ["Se", 0.6741, 0.4792, 0.0011], ["Se", 0.674, 0.4779, 0.1216], ["Mo", 0.0072, 0.3126, 0.0595], ["Se", 0.6758, 0.9801, 0.0006], ["Se", 0.6735, 0.9796, 0.1209], ["Al", 0.3257, 0.8984, 0.7345], ["N", 0.7223, 0.2625, 0.6778], ["Al", 0.9127, 0.1388, 0.3394], ["N", 0.613, 0.2085, 0.5222], ["Al", 0.4475, 0.2864, 0.3212], ["Al", 0.1274, 0.1162, 0.6358], ["Al", 0.4692, 0.1589, 0.4837], ["Al", 0.7163, 0.6543, 0.4177], ["N", 0.9669, 0.5908, 0.3219], ["Al", 0.5688, 0.4687, 0.506], ["N", 0.219, 0.5392, 0.7906], ["N", 0.1139, 0.5574, 0.2217], ["Al", 0.1519, 0.0494, 0.3133], ["Al", 0.8822, 0.6396, 0.6689], ["O", 0.9738, 0.5513, 0.6665], ["Al", 0.264, 0.2572, 0.839], ["Al", 0.1513, 0.6623, 0.66], ["Al", 0.5565, 0.5355, 0.8644], ["O", 0.6273, 0.2249, 0.7843], ["Al", 0.3158, 0.6936, 0.3436], ["N", 0.9338, 0.0092, 0.7662], ["O", 0.991, 0.3023, 0.6609], ["Al", 0.051, 0.7191, 0.7636], ["N", 0.1951, 0.9556, 0.3589], ["N", 0.5377, 0.6893, 0.8392], ["N", 0.9586, 0.9951, 0.6171], ["Al", 0.6801, 0.1076, 0.6339], ["Al", 0.2326, 0.921, 0.5739], ["N", 0.1512, 0.0825, 0.8665], ["Al", 0.9, 0.1117, 0.5256], ["Al", 0.3472, 0.584, 0.8408], ["Al", 0.4079, 0.3949, 0.4161], ["N", 0.5127, 0.3406, 0.4551], ["Al", 0.9265, 0.8486, 0.5809], ["Al", 0.3812, 0.0915, 0.6502], ["Al", 0.6806, 0.7872, 0.5159], ["N", 0.9326, 0.1437, 0.4093], ["N", 0.535, 0.0287, 0.3355], ["Al", 0.083, 0.7844, 0.3297], ["Al", 0.2666, 0.6246, 0.7321], ["N", 0.4953, 0.3528, 0.7174], ["Al", 0.5992, 0.8631, 0.7162], ["Al", 0.4909, 0.7261, 0.4313], ["N", 0.1481, 0.0592, 0.4438], ["Al", 0.1315, 0.9518, 0.9076], ["N", 0.7299, 0.7812, 0.5801], ["Al", 0.8951, 0.3752, 0.6455], ["Al", 0.0327, 0.8868, 0.4207], ["N", 0.4842, 0.2635, 0.6222], ["Al", 0.745, 0.2126, 0.74], ["N", 0.5485, 0.9623, 0.8679], ["N", 0.8107, 0.9493, 0.4935], ["N", 0.1043, 0.1895, 0.314], ["Al", 0.3541, 0.9738, 0.3187], ["Al", 0.5585, 0.0348, 0.4084], ["N", 0.2688, 0.6802, 0.8742], ["Al", 0.782, 0.9554, 0.6117], ["O", 0.2281, 0.7966, 0.6191], ["N", 0.0701, 0.8855, 0.5395], ["N", 0.4832, 0.7286, 0.3178], ["N", 0.3146, 0.6929, 0.4132], ["Al", 0.5616, 0.538, 0.6993], ["Al", 0.0954, 0.5745, 0.8429], ["N", 0.7903, 0.9652, 0.3211], ["O", 0.4088, 0.4036, 0.5375], ["O", 0.0023, 0.879, 0.3018], ["N", 0.6521, 0.0109, 0.7596], ["O", 0.3437, 0.0573, 0.7118], ["O", 0.6711, 0.6417, 0.4832], ["Al", 0.0432, 0.1808, 0.7443], ["Al", 0.6426, 0.6757, 0.7889], ["Al", 0.8151, 0.0632, 0.7859], ["Al", 0.9376, 0.8573, 0.7694], ["N", 0.8649, 0.2698, 0.3264], ["O", 0.2653, 0.9385, 0.8827], ["N", 0.0833, 0.7599, 0.4368], ["N", 0.85, 0.3913, 0.5843], ["O", 0.4008, 0.4226, 0.317], ["N", 0.3655, 0.4293, 0.8709], ["N", 0.6221, 0.4953, 0.8063], ["Al", 0.0976, 0.1955, 0.4412], ["Al", 0.2248, 0.3523, 0.5445], ["N", 0.1001, 0.1987, 0.5117], ["Al", 0.3517, 0.5741, 0.6152], ["N", 0.8172, 0.7606, 0.8178], ["Al", 0.3575, 0.8645, 0.8602], ["N", 0.9123, 0.2442, 0.7626], ["N", 0.5877, 0.6948, 0.7283], ["Al", 0.4968, 0.1606, 0.5713], ["N", 0.6921, 0.2173, 0.4116], ["O", 0.3623, 0.2382, 0.3785], ["N", 0.1727, 0.5066, 0.3336], ["O", 0.9334, 0.739, 0.7229], ["Al", 0.2902, 0.0759, 0.4073], ["O", 0.7202, 0.5856, 0.8913], ["Al", 0.0074, 0.0777, 0.8347], ["N", 0.3345, 0.0924, 0.5341], ["Al", 0.6867, 0.2163, 0.339], ["N", 0.2428, 0.5489, 0.6687], ["Al", 0.5379, 0.5991, 0.3347], ["O", 0.7142, 0.8219, 0.9161], ["N", 0.2432, 0.7829, 0.3064], ["O", 0.3362, 0.1215, 0.2916], ["O", 0.2676, 0.5267, 0.5548], ["N", 0.5222, 0.5868, 0.4033], ["Al", 0.8035, 0.9606, 0.4269], ["Al", 0.9774, 0.4388, 0.3487], ["Al", 0.2552, 0.0161, 0.8205], ["N", 0.6139, 0.9023, 0.4085], ["O", 0.9014, 0.6844, 0.6037], ["Al", 0.5523, 0.0455, 0.804], ["N", 0.2541, 0.7811, 0.5147], ["Al", 0.9429, 0.574, 0.4389], ["Al", 0.617, 0.3506, 0.6689], ["N", 0.3565, 0.2007, 0.7981], ["Al", 0.2253, 0.368, 0.3386], ["Al", 0.8347, 0.8335, 0.33], ["N", 0.9965, 0.4499, 0.418], ["N", 0.1745, 0.2111, 0.6994], ["Al", 0.3537, 0.7054, 0.5347], ["N", 0.3687, 0.9409, 0.7984], ["O", 0.4244, 0.8286, 0.7033], ["N", 0.6273, 0.3466, 0.3357], ["Al", 0.8166, 0.7679, 0.8903], ["O", 0.1086, 0.8939, 0.7848], ["Al", 0.5393, 0.3239, 0.7814], ["Al", 0.8046, 0.5894, 0.8298], ["N", 0.786, 0.1073, 0.5799], ["Al", 0.1653, 0.0653, 0.5124], ["O", 0.4985, 0.7354, 0.4977], ["N", 0.8583, 0.8341, 0.4019], ["Al", 0.1796, 0.505, 0.4107], ["O", 0.024, 0.409, 0.8608], ["O", 0.929, 0.5899, 0.5059], ["Al", 0.1171, 0.6083, 0.2823], ["N", 0.7014, 0.5416, 0.664], ["N", 0.6519, 0.9399, 0.6559], ["N", 0.7138, 0.6506, 0.3229], ["Al", 0.6479, 0.8669, 0.8683], ["Al", 0.1581, 0.3527, 0.6625], ["Al", 0.8408, 0.5305, 0.5624], ["O", 0.2202, 0.029, 0.6247], ["N", 0.7835, 0.5346, 0.4082], ["Al", 0.7763, 0.2456, 0.5437], ["Al", 0.7763, 0.5347, 0.3363], ["Al", 0.6716, 0.6144, 0.6064], ["Al", 0.3212, 0.2072, 0.7309], ["Al", 0.0561, 0.3602, 0.8051], ["N", 0.1217, 0.2465, 0.806], ["N", 0.2289, 0.368, 0.4109], ["O", 0.9756, 0.8177, 0.9109], ["O", 0.4299, 0.7428, 0.5948], ["Al", 0.4665, 0.8719, 0.6367], ["N", 0.969, 0.6057, 0.8144], ["Al", 0.4061, 0.3566, 0.6011], ["N", 0.2261, 0.3032, 0.6089], ["N", 0.8274, 0.0325, 0.8517], ["O", 0.8785, 0.2421, 0.4953], ["N", 0.3987, 0.0135, 0.4356], ["N", 0.1814, 0.7274, 0.7243], ["Al", 0.2751, 0.8198, 0.4473], ["Al", 0.8687, 0.2604, 0.4318], ["Al", 0.6486, 0.3549, 0.4108], ["Al", 0.617, 0.9113, 0.338], ["Al", 0.0791, 0.7507, 0.5065], ["N", 0.4869, 0.0343, 0.6186], ["O", 0.6706, 0.5041, 0.5592], ["O", 0.4844, 0.5309, 0.6284], ["H", 0.0356, 0.4752, 0.2067], ["H", 0.0897, 0.2016, 0.2778], ["H", 0.4753, 0.7307, 0.2807], ["H", 0.1665, 0.6249, 0.1954], ["H", 0.2612, 0.6709, 0.9113], ["H", 0.8273, 0.099, 0.8766], ["H", 0.5799, 0.0245, 0.8976], ["H", 0.3317, 0.4167, 0.9061]]}, "structure_after_r2scan": {"lattice_angstrom": [[11.46, 0.0, 0.0], [-5.73, 9.924, 0.0], [0.0, 0.0, 27.433]], "sites_fractional": [["Mo", 0.1661, 0.6269, 0.0605], ["Se", 0.8325, 0.2931, 0.0003], ["Se", 0.8353, 0.2944, 0.1216], ["Mo", 0.3361, 0.9617, 0.0612], ["Se", 0.999, 0.627, 0.9999], ["Se", 0.0003, 0.6266, 0.1217], ["Mo", 0.1665, 0.1289, 0.061], ["Se", 0.8319, 0.7913, 0.0033], ["Se", 0.8337, 0.7927, 0.123], ["Mo", 0.3346, 0.4607, 0.0605], ["Se", 0.9981, 0.1248, 0.9999], ["Se", 0.0007, 0.1281, 0.1219], ["Mo", 0.5011, 0.7935, 0.0612], ["Se", 0.167, 0.4603, 0.9996], ["Se", 0.1671, 0.4588, 0.1199], ["Mo", 0.4999, 0.2924, 0.0617], ["Se", 0.1674, 0.9614, 0.0017], ["Se", 0.1678, 0.9616, 0.1213], ["Mo", 0.6657, 0.6256, 0.0624], ["Se", 0.3347, 0.2938, 0.0003], ["Se", 0.3331, 0.2944, 0.1217], ["Mo", 0.8336, 0.9598, 0.062], ["Se", 0.5024, 0.6277, 0.0002], ["Se", 0.4987, 0.6263, 0.1221], ["Mo", 0.667, 0.1272, 0.0618], ["Se", 0.3352, 0.7947, 0.0007], ["Se", 0.3334, 0.7932, 0.1214], ["Mo", 0.8341, 0.4605, 0.0611], ["Se", 0.5021, 0.1278, 0.0005], ["Se", 0.5004, 0.1265, 0.1225], ["Mo", 0.9994, 0.792, 0.0617], ["Se", 0.6659, 0.4594, 0.0013], ["Se", 0.6672, 0.4587, 0.1224], ["Mo", 0.9998, 0.2925, 0.0602], ["Se", 0.6684, 0.9614, 0.0012], ["Se", 0.6665, 0.9598, 0.1223], ["Al", 0.3269, 0.9015, 0.7342], ["N", 0.7231, 0.2654, 0.6775], ["Al", 0.9152, 0.1443, 0.3385], ["N", 0.6144, 0.2168, 0.5221], ["Al", 0.45, 0.2925, 0.3202], ["Al", 0.1278, 0.1194, 0.6358], ["Al", 0.4693, 0.1627, 0.4835], ["Al", 0.7144, 0.657, 0.4182], ["N", 0.9706, 0.5973, 0.322], ["Al", 0.5696, 0.4705, 0.5061], ["N", 0.2189, 0.5428, 0.7907], ["N", 0.1085, 0.5616, 0.2218], ["Al", 0.1594, 0.0568, 0.3132], ["Al", 0.883, 0.6434, 0.6687], ["O", 0.9739, 0.5544, 0.6671], ["Al", 0.2658, 0.2598, 0.8391], ["Al", 0.1512, 0.6652, 0.6595], ["Al", 0.559, 0.5391, 0.8648], ["O", 0.6277, 0.227, 0.7842], ["Al", 0.3192, 0.6997, 0.3426], ["N", 0.9356, 0.0126, 0.7668], ["O", 0.993, 0.3076, 0.661], ["Al", 0.052, 0.7221, 0.7634], ["N", 0.212, 0.9645, 0.3557], ["N", 0.54, 0.6929, 0.8398], ["N", 0.9592, 0.9974, 0.6174], ["Al", 0.6807, 0.112, 0.6332], ["Al", 0.2313, 0.9244, 0.5735], ["N", 0.1529, 0.0847, 0.8666], ["Al", 0.8999, 0.1155, 0.525], ["Al", 0.3492, 0.5872, 0.8406], ["Al", 0.4091, 0.3995, 0.4153], ["N", 0.5133, 0.345, 0.4544], ["Al", 0.9268, 0.852, 0.5804], ["Al", 0.3815, 0.0938, 0.6499], ["Al", 0.681, 0.7911, 0.5159], ["N", 0.9326, 0.1486, 0.4086], ["N", 0.5399, 0.0353, 0.3344], ["Al", 0.0893, 0.7925, 0.3311], ["Al", 0.2681, 0.6282, 0.7318], ["N", 0.4964, 0.3576, 0.7176], ["Al", 0.6015, 0.8669, 0.7164], ["Al", 0.4918, 0.732, 0.4306], ["N", 0.1476, 0.0633, 0.4424], ["Al", 0.1321, 0.9523, 0.9067], ["N", 0.7305, 0.7853, 0.58], ["Al", 0.8964, 0.3791, 0.6455], ["Al", 0.0209, 0.8875, 0.4275], ["N", 0.4841, 0.2663, 0.6223], ["Al", 0.7464, 0.2146, 0.7397], ["N", 0.5498, 0.9658, 0.8678], ["N", 0.813, 0.9526, 0.493], ["N", 0.1076, 0.1949, 0.3142], ["Al", 0.3598, 0.9813, 0.3164], ["Al", 0.5593, 0.0403, 0.4072], ["N", 0.2708, 0.6825, 0.8742], ["Al", 0.7841, 0.9604, 0.6115], ["O", 0.2203, 0.7966, 0.6176], ["N", 0.0687, 0.8892, 0.5377], ["N", 0.4866, 0.7348, 0.3169], ["N", 0.3159, 0.6994, 0.4123], ["Al", 0.5616, 0.5417, 0.6989], ["Al", 0.098, 0.5769, 0.8422], ["N", 0.7932, 0.9708, 0.3204], ["O", 0.4098, 0.4067, 0.5376], ["O", 0.0072, 0.8863, 0.3046], ["N", 0.6538, 0.0149, 0.7594], ["O", 0.3452, 0.0604, 0.7117], ["O", 0.6701, 0.6443, 0.4833], ["Al", 0.0449, 0.1841, 0.7445], ["Al", 0.6448, 0.6794, 0.7894], ["Al", 0.8166, 0.0666, 0.786], ["Al", 0.9389, 0.8605, 0.7696], ["N", 0.8678, 0.2756, 0.3249], ["O", 0.2671, 0.9405, 0.8831], ["N", 0.0823, 0.7655, 0.4363], ["N", 0.8533, 0.3962, 0.5842], ["O", 0.4038, 0.4293, 0.3165], ["N", 0.3679, 0.4331, 0.8709], ["N", 0.6248, 0.4994, 0.8068], ["Al", 0.0981, 0.2011, 0.4405], ["Al", 0.2254, 0.3564, 0.5444], ["N", 0.1007, 0.2034, 0.5112], ["Al", 0.3534, 0.5793, 0.6149], ["N", 0.8196, 0.7642, 0.819], ["Al", 0.3589, 0.8671, 0.8602], ["N", 0.9136, 0.2466, 0.7627], ["N", 0.5885, 0.6978, 0.7288], ["Al", 0.4969, 0.1644, 0.571], ["N", 0.6942, 0.2227, 0.4101], ["O", 0.3638, 0.2428, 0.3775], ["N", 0.1753, 0.5119, 0.3341], ["O", 0.9332, 0.7415, 0.7233], ["Al", 0.2905, 0.0787, 0.406], ["O", 0.7216, 0.5885, 0.8923], ["Al", 0.0089, 0.0801, 0.8345], ["N", 0.3344, 0.0949, 0.5337], ["Al", 0.6899, 0.2225, 0.3381], ["N", 0.2445, 0.5533, 0.6685], ["Al", 0.541, 0.6053, 0.3337], ["O", 0.7147, 0.8247, 0.9171], ["N", 0.2471, 0.7878, 0.3051], ["O", 0.3417, 0.1319, 0.2887], ["O", 0.2696, 0.5314, 0.5543], ["N", 0.5233, 0.5923, 0.4024], ["Al", 0.8025, 0.9661, 0.4267], ["Al", 0.9792, 0.4436, 0.3481], ["Al", 0.2567, 0.0186, 0.8203], ["N", 0.615, 0.9081, 0.4078], ["O", 0.9012, 0.688, 0.6035], ["Al", 0.5534, 0.0487, 0.8038], ["N", 0.2542, 0.7845, 0.5138], ["Al", 0.9429, 0.5781, 0.4381], ["Al", 0.6175, 0.3536, 0.6689], ["N", 0.3586, 0.2034, 0.7983], ["Al", 0.2282, 0.3738, 0.3383], ["Al", 0.8378, 0.8392, 0.3301], ["N", 0.9977, 0.4548, 0.4174], ["N", 0.1762, 0.2154, 0.6994], ["Al", 0.3545, 0.7099, 0.5343], ["N", 0.3697, 0.9425, 0.7984], ["O", 0.4262, 0.8321, 0.7032], ["N", 0.6302, 0.3529, 0.3352], ["Al", 0.8174, 0.7706, 0.891], ["O", 0.1101, 0.8967, 0.7847], ["Al", 0.5411, 0.3279, 0.7814], ["Al", 0.8072, 0.5928, 0.8302], ["N", 0.7866, 0.111, 0.5794], ["Al", 0.1664, 0.0705, 0.5118], ["O", 0.4995, 0.7406, 0.4972], ["N", 0.8544, 0.8371, 0.4024], ["Al", 0.1812, 0.5108, 0.4095], ["O", 0.0261, 0.4121, 0.861], ["O", 0.9284, 0.5933, 0.5052], ["Al", 0.119, 0.6151, 0.2827], ["N", 0.7018, 0.5451, 0.6639], ["N", 0.6549, 0.945, 0.6561], ["N", 0.7166, 0.6567, 0.3216], ["Al", 0.6499, 0.8709, 0.8687], ["Al", 0.1594, 0.3572, 0.6625], ["Al", 0.8421, 0.5343, 0.5622], ["O", 0.221, 0.0329, 0.6244], ["N", 0.7837, 0.5395, 0.4075], ["Al", 0.7771, 0.2502, 0.5437], ["Al", 0.779, 0.5413, 0.3357], ["Al", 0.6734, 0.6182, 0.6062], ["Al", 0.3226, 0.2111, 0.731], ["Al", 0.0561, 0.3614, 0.8053], ["N", 0.124, 0.2496, 0.8062], ["N", 0.2305, 0.3732, 0.4104], ["O", 0.9754, 0.8212, 0.9134], ["O", 0.4304, 0.7479, 0.5946], ["Al", 0.4714, 0.877, 0.6369], ["N", 0.9721, 0.6105, 0.8149], ["Al", 0.4066, 0.3604, 0.6014], ["N", 0.2263, 0.3066, 0.6088], ["N", 0.8292, 0.0353, 0.852], ["O", 0.8771, 0.245, 0.4947], ["N", 0.4003, 0.0189, 0.4355], ["N", 0.1826, 0.7305, 0.7241], ["Al", 0.2767, 0.8259, 0.4467], ["Al", 0.8694, 0.2655, 0.4314], ["Al", 0.649, 0.3591, 0.4098], ["Al", 0.6202, 0.9173, 0.3371], ["Al", 0.0797, 0.7526, 0.5063], ["N", 0.4878, 0.0374, 0.6182], ["O", 0.6724, 0.5081, 0.5591], ["O", 0.4854, 0.5353, 0.6287], ["H", 0.0411, 0.4685, 0.2098], ["H", 0.0935, 0.2058, 0.2778], ["H", 0.4798, 0.7383, 0.2798], ["H", 0.1891, 0.6028, 0.1994], ["H", 0.2634, 0.6742, 0.9114], ["H", 0.8287, 0.1026, 0.8763], ["H", 0.5822, 0.03, 0.8969], ["H", 0.3315, 0.4204, 0.9057]]}, "definitions": "The barrier for holes is the channel's valence edge less the insulator's, and that for electrons is the insulator's conduction edge less the channel's. By our own rule, the glass's valence edge passes over one filled level for every 20 anions, which in oxides usually puts it 0.2 to 0.7 eV under the highest, and with nitrogen can put it further. Its conduction edge passes over up to as many empty levels that are spread over fewer than ten atoms.", "run_times": ["r²SCAN and HSE06 on the channel in our DFT code, 2 runs (3 to 12 atoms): 10 to 58 s each on 16 vCPUs (AMD EPYC).", "melt, quench and vibrations of the glass with PET-MAD, 6 runs (135 atoms): 2,981 to 3,969 s each on 4 vCPUs (AMD EPYC).", "r²SCAN relaxation of the glass in our DFT code, 6 runs (135 atoms): 101 to 313 s each on 16 vCPUs (AMD EPYC, Intel Xeon).", "levels of the glass in our DFT code, once with HSE06 and twice with dielectric-dependent PBE0, 6 runs (135 atoms): 125 to 267 s each on 16 vCPUs (AMD EPYC).", "melt and quench of the film with PET-MAD, 16 runs (176 atoms): 951 to 3,625 s each on 4 vCPUs (AMD EPYC, Intel Xeon).", "relaxation of the sheet on the film with PET-MAD and D3, 16 runs (212 atoms): 435 to 797 s each on 4 vCPUs (AMD EPYC).", "r²SCAN+rVV10 relaxation of the stack in our DFT code, 16 runs (212 atoms): 73 to 247 s each on 16 vCPUs (AMD EPYC, Intel Xeon)."]}